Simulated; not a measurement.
{"step": "SiHBr* → SiH* + Br*", "face": "tetragonal MoSi₂(112)", "about": "Part of a network of reactions for the thermal atomic layer deposition of MoSi2 on itself. The slab was cut from the crystal at rev-vdW-DF2's lattice (a = 3.215, c = 7.867 Å), and is 8.3 Å thick, with its lowest 57% of atoms held and Si outermost. In rev-vdW-DF2 it had the lowest surface energy of 19 endings of 9 low-index faces that aren't polar, each in its smallest cell, at chemical potentials midway between those of the film's equilibria with its two neighbouring solids. In rev-vdW-DF2's tests of this slab with Cl, CO and an adatom, a finer k-mesh than the energies' moved an energy of adsorption by up to 0.02 eV (1.8%), a wider cell (where the site was the same) by 0.03 eV (2.3%), and more held layers by 0.09 eV (7.4%), where the percentages are of those energies' mean size. Its outer atoms shift off their symmetric places, in patterns that lie within 0.02 eV a cell of one another. The film is taken to be this form of the crystal, though it may grow in another, or be amorphous.", "method": "Plane-wave PAW DFT in our DFT code. rev-vdW-DF2 made the structures and vibrations, from starts that learned potentials proposed, and r²SCAN+rVV10, optB88-vdW and RPBE are single points on those structures. optB88-vdW is close kin to rev-vdW-DF2, so their agreement shows little, and RPBE has no dispersion, so it binds large fragments too weakly. A star marks what is adsorbed. Each fragment is alone in its cell on a clean face, where a film that grows is crowded and rough. Energies are electronic, with no zero-point energy unless they say so. The slab is Mo24Si60, with its lowest 48 atoms held, in a cell of 1.24 nm² by 25 Å, with a dipole correction. Its k-mesh is 2×2 shifted for structures and 3×3 for energies, which are extrapolated from a Gaussian smearing of 0.2 eV. Each energy had a search for lower electronic states. rev-vdW-DF2's also tested for a magnet, and the other methods have spin only where it found one. Wavenumbers are with the slab held still, so by the reduced mass the stretch of a bond to one of its atoms is too low, by up to about half where that atom is much the lighter. Reactants and products are each at their lowest found, and apart, from runs that aren't among those timed here. Atoms count as bonded within 1.22 times the sum of their covalent radii plus 0.1 Å, and hollows of different stacking aren't told apart.", "search": "The learned potential PET-MAD began 18 scans and 40 guesses with the bonds half made, and refined the lowest, which it also tried at 24 other places. Another learned potential climbed from 32 copies of the lowest tops. DFT tried 4 of the lowest paths, and a lower one may exist. Moves between sites and conformers are taken to be faster than the step. One calculator jumped between all these structures, which is the likely cause of any warning on its trajectory's energy.", "known_errors": ["Against 15 barriers of small molecules on Ru, Rh, Ir and NiAl, derived from measurements (three are those of functionals that match molecular beams, one of them RPBE), the mean absolute error was 0.41 eV (46% of the mean size) in rev-vdW-DF2, 0.50 (55%) in r²SCAN+rVV10, 0.35 (39%) in optB88-vdW and 0.16 (18%) in RPBE. On average rev-vdW-DF2 put the 7 from the gas 0.56 eV (77%) too low, the 5 splittings on the surface 0.29 eV (31%) too low and the 3 recombinations 0.28 eV (22%) too high. In rev-vdW-DF2, 29 differences between them of over 0.2 eV (0.87 on average) were 58% off, and 86% had the right sign. So rev-vdW-DF2 missed our pass mark (0.2 eV and 25%, with differences under 50% off and 85% right in sign). RPBE met it. Trends between faces are barely tested. No measured case had a halogen, a precursor or a large ligand, or was on Mo or a silicide.", "A random 162 steps were searched again on PET-MAD alone, about three times as hard and from another seed. In rev-vdW-DF2 its top was over 0.1 eV lower (about 14% of a typical barrier) in 24, and that much higher in 11. Only 10 of the lower ones were converged saddles that lead to the products, and those were at most 0.5 eV lower.", "As a test of the program alone, VASP made r²SCAN+rVV10 single points on the same structures for 1099 steps of smaller fragments without spin. Its barriers differed from our DFT code's by a mean 0.004 eV (0.6% of their mean size), and by at most 0.03."], "outcome": "The top is a saddle that was converged on DFT's forces, with a negative curvature along its mode. DFT relaxations from its two sides gave the structures before and after it. Those could stop at 0.05 eV/Å, so either may be a shelf and no true minimum.", "top_above_the_reactants_eV": {"rev-vdW-DF2": 0.14, "r²SCAN+rVV10": 0.21, "optB88-vdW": 0.16, "RPBE": 0.16, "range": "0.07 eV, 42% of their mean size (0.07 eV without RPBE)"}, "reaction_energy_eV": {"rev-vdW-DF2": -0.34, "r²SCAN+rVV10": -0.4, "optB88-vdW": -0.26, "RPBE": -0.38, "range": "0.14 eV, 41% of their mean size (0.14 eV without RPBE)", "signs": "agree"}, "rates": {"about": "By transition-state theory, at kT/h over the highest in free energy of the top and the two sides, with no tunnelling, diffusion or count of equivalent paths. Where two fragments meet, a constant is per site, and is to be multiplied by both coverages. The adsorbate's atoms vibrate harmonically on a rigid slab, with imaginary modes and those under 50 cm⁻¹ raised to that, which understates the entropy of what is loosely bound.", "°C": [200, 300, 400], "forward": {"rev-vdW-DF2_zero_point_change_to_the_top_eV": -0.01, "rev-vdW-DF2_prefactor_over_the_top_at_300_°C_per_s": "1.7e+12", "log10_rate_constant_per_s": {"rev-vdW-DF2": [10.9, 11.2, 11.3], "r²SCAN+rVV10": [10.1, 10.5, 10.8], "optB88-vdW": [10.7, 11.0, 11.2], "RPBE": [10.7, 11.0, 11.2], "range": [0.8, 0.7, 0.5], "range_without_RPBE": [0.8, 0.7, 0.5]}}, "backward": {"rev-vdW-DF2_zero_point_change_to_the_top_eV": 0.01, "rev-vdW-DF2_prefactor_over_the_top_at_300_°C_per_s": "1.5e+12", "log10_rate_constant_per_s": {"rev-vdW-DF2": [7.0, 7.9, 8.5], "r²SCAN+rVV10": [5.6, 6.7, 7.5], "optB88-vdW": [7.6, 8.4, 9.0], "RPBE": [6.4, 7.4, 8.1], "range": [2.0, 1.7, 1.5], "range_without_RPBE": [2.0, 1.7, 1.5]}}}, "in_rev-vdW-DF2": {"apart": {"SiHBr*": "Si to 1 Mo and 1 Si", "Br*": "Br to 1 Si", "SiH*": "Si to 1 Mo and 4 Si"}, "along_the_path": {"before": {"eV_against_the_top_on_the_structures_mesh": -0.06, "parting_Si1–Br3_Å": 2.3, "bonded": "Si to 1 Mo and 2 Si"}, "top": {"eV_against_the_top_on_the_structures_mesh": 0.0, "parting_Si1–Br3_Å": 2.4, "bonded": "Si to 1 Mo and 2 Si"}, "after": {"eV_against_the_top_on_the_structures_mesh": -0.55, "parting_Si1–Br3_Å": 3.69, "bonded": "Si to 1 Mo and 2 Si; Br to 1 Si"}}, "at_the_top": {"bonds_to_the_slab_Å": {"Si1–Si(s)": [2.35, 2.7], "Si1–Mo(s)": [2.52]}, "own_bonds_Å": {"Si1–H2": 1.5, "Si1–Br3": 2.4}, "bader_charge_e": -0.2, "bader_charges_e": {"Si1": 1.0, "H2": -0.62, "Br3": -0.58}, "work_function_eV": {"clean": 4.58, "with_it": 4.74}, "d_band_centre_of_the_bonded_atoms_when_clean_eV": -0.28, "largest_move_of_a_slab_atom_Å": 0.38, "wavenumbers_cm-1": "28i 42 97 231 248 343 495 691 2089", "structure_Å": "Si1 0.00 0.00 1.30; H2 -0.84 0.87 2.19; Br3 -0.13 -2.02 2.59; Mo(s) -0.11 -0.59 -1.14; Si(s) -0.93 1.79 -0.50; Si(s) 1.95 0.79 0.26"}}, "doubts": ["Some of these results are doubtful; see the notes after them."], "notes_on_the_results": {"doubts": ["SiH* moves distant atoms of the slab by up to 0.42 Å, so its energy may include a change of the face itself."]}, "run_times": ["a search for a fragment's poses with the learned potential PET-MAD (87 atoms): 232 s on 16 vCPUs (AMD EPYC).", "a search for a step's saddles with the learned potential PET-MAD (87 atoms): 586 s on 16 vCPUs (AMD EPYC).", "rev-vdW-DF2 search for a saddle and its ends in our DFT code, with the learned potential PET-MAD choosing the steps, 2 runs (87 atoms): 271 to 882 s each on 16 vCPUs (AMD EPYC).", "rev-vdW-DF2 relaxation of a slab in our DFT code (84 atoms): 23 s on 16 vCPUs (AMD EPYC).", "rev-vdW-DF2 single point on a slab in our DFT code, with a search for lower electronic states, 3 runs (84 to 87 atoms): 16 to 342 s each on 16 vCPUs (AMD EPYC).", "r²SCAN+rVV10 single point on a slab in our DFT code, with a search for lower electronic states, 2 runs (84 to 87 atoms): 92 to 145 s each on 16 vCPUs (AMD EPYC).", "optB88-vdW single point on a slab in our DFT code, with a search for lower electronic states, 2 runs (84 to 87 atoms): 29 to 44 s each on 16 vCPUs (AMD EPYC).", "RPBE single point on a slab in our DFT code, with a search for lower electronic states, 2 runs (84 to 87 atoms): 36 to 41 s each on 16 vCPUs (AMD EPYC).", "searches for saddles and their ends with a learned potential, and not DFT (87 atoms): 16 s on one shared H100.", "rev-vdW-DF2 force constants of an adsorbate by finite differences in our DFT code (87 atoms): 312 s on 16 vCPUs (AMD EPYC)."]}